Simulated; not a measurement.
{"film": "amorphous In–Ga–Zn oxide (In:Ga:Zn = 2:1:1)", "defect": "one added H", "method": "Plane-wave PAW DFT in VASP 6.6.1, with the potentials In_d, Ga_d_GW, Zn, O and H, at 450 eV, in a periodic amorphous cell of about 72 metal atoms, made self-consistent at the one k-point (¼, ¼, ¼). Each run begins with a rough one in PBEsol, which in a charged cell gives a BRMIX warning, as it starts from neutral atoms. Every run is a single point at a structure that r²SCAN relaxed in our DFT code, in a cell that a learned potential had quenched. A defect's structure is a minimum from a search about one site. It needn't be the lowest there, nor its charge the stable one. The cell has one defect for about 100 O, and a uniform background cancels any charge. Its O are matched to the perfect film's by the least movement, which also names any vacant site, and a distance from the defect is from the nearest of that site and its H. The O K edge is the absorption of X-rays by one O's 1s electron, in the dipole approximation, as the mean of three polarisations. The cell is made self-consistent, without spin, with a whole 1s electron or half of one taken from that O and from the cell, in the meta-GGA r²SCAN or LAK. With that density held, the empty levels are found at four special k-points. A line's energy is its level, plus the cost in total energy of the whole hole in the same functional, plus one constant for each method, which puts crystalline ZnO's highest peak at 537.6 eV, the median of seven published spectra, which span 1.1 eV. Lines are Gaussians, 1 eV wide at half height, and there are no vibrations or excitations of a second electron. Everything is for 528 to 548 eV. The edge is where the cross-section first reaches 0.25 Mb, the mean energy is weighted by it, and a peak is a maximum that stands out by 3% of the highest. An initial-state shift is the depth of r²SCAN's 1s level with no hole, less the mean in the perfect cell. For that, the levels of the half of the atoms that lie furthest from the defect are aligned with the perfect cell's. The O is the hydroxyl's, or at a vacancy the one within 4 Å whose level the vacancy changes most, up or down. It's compared with the O at the same site of the perfect film. A film's spectrum would be the mean over all its O. The initial-state shifts aren't corrected for the charged defect's periodic images or background. In, Ga and Zn count as bonded to O within 2.65, 2.35 and 2.5 Å, and to H within 2.45, 2.2 and 2.25, and H to O within 1.3.", "film's_making": "The film is modelled by 8 cubic, periodic and stoichiometric cells of 171 atoms, with no surface and no hydrogen of their own. A learned potential cooled each from a melt, at 10 K/ps from 1,900 to 700 K, at no pressure. r²SCAN relaxed the cells to zero pressure, though a cube keeps a shear stress of about 1 GPa, and aged them: it put a vacancy (neutral, and +2) or a proton at each O, or a hydride beside each metal atom, relaxed, undid that and relaxed again, and kept any form that was over 0.04 eV lower with no O–O or metal–metal bond. A wider search can still find lower ones. A sputtered or ALD film isn't made so, and its structure may differ.", "known_errors": "At three sites in r²SCAN with a whole hole, a 3×3×3 mesh in place of the four k-points changed the cross-section by 1% on average, and moved the edge and peaks by at most 0.1 eV, though a faint peak can come or go. No larger cell was tried, and no second code has repeated a spectrum.", "lab_check": "Six measured peaks of crystalline β-Ga₂O₃, In₂O₃ and Mg(OH)₂ were compared with our nearest ones. On the scale that we had fixed beforehand, from the highest peaks of ZnO and MgO, r²SCAN's with a whole hole were 1.0 eV off on average, or 30% of the peaks' spacing, which misses our bar of 15%. That matched different peaks of MgO, so after seeing the spectra we set the scale here on ZnO alone. On it the miss is 0.5 eV (15%) with a whole hole in either functional, which is no fresh test. Half a hole does as well on the oxides, but gives no separate first peak in the hydroxide. The heights weren't checked, and we found no measured spectrum of a film like these or of a defect.", "series": "O K edges: added H atoms in amorphous In–Ga–Zn oxide (In:Ga:Zn = 2:1:1)", "cell": {"name": "cell 7, site 160", "atoms_with_no_defect": "In36 Ga18 Zn18 O99", "side_Å": 13.11, "film's_density_g/cm³": 6.1}, "charge": "+1", "hydrogen_is": "a hydroxyl", "atoms_within_4_Å_of_the_defect_or_described_below,_by_their_numbers_in_this_cell,_xyz_in_Å": "H 171: 0.00 0.00 0.00; O 169: -0.36 -0.48 0.77; O 121: 0.20 1.50 -1.31; Ga 41: -1.98 0.23 1.42; Ga 46: 0.40 -2.13 1.39; Ga 48: -1.10 0.88 -2.41; O 145: -1.84 1.95 0.98; O 156: 0.17 -2.91 -0.35; In 6: -0.29 3.06 0.02; O 151: -1.17 -1.00 -2.68; Zn 60: 3.03 -0.40 0.51; O 74: 2.86 1.22 -0.41; O 93: 2.22 -2.10 1.06; Ga 53: -0.77 -2.68 -1.85; O 132: 1.85 -0.23 -2.78; O 160: -0.37 1.10 3.23; Ga 44: 2.34 1.42 -2.12; O 77: -3.46 -0.45 0.43; O 143: 0.55 -1.38 3.25; Ga 42: 1.31 0.37 3.31; O 139: 2.78 0.69 2.24; O 123: 0.98 3.10 1.67; Zn 62: 2.66 2.42 1.06; O 152: -2.64 1.77 -2.06; O 141: -2.42 -0.68 2.96", "O": "atom 169", "is": "a hydroxyl's O", "neighbours_(and_how_many_O_each_metal_has)": "Ga at 1.88 Å (4 O), Ga at 1.92 Å (5 O); H at 0.981 Å", "from_the_defect_Å": 0.98, "in_the_perfect_film": "Ga at 1.86 Å (4 O), Ga at 1.95 Å (5 O), Ga at 1.97 Å (4 O)", "moved_from_there_Å": 0.5, "initial-state_shift_in_r²SCAN_eV": 1.14, "of_which_the_change_from_the_perfect_film_eV": 0.7, "absorption_in_the_perfect_film": {"cross-section_in_Mb_at_every_0.5_eV_from_528_eV": {"r²SCAN, whole hole": "0.00 0.00 0.00 0.00 0.00 0.00 0.01 0.03 0.09 0.21 0.40 0.63 0.95 1.27 1.24 1.07 1.06 0.99 0.86 0.81 0.77 0.69 0.60 0.50 0.47 0.46 0.43 0.44 0.46 0.44 0.42 0.43 0.40 0.36 0.34 0.35 0.37 0.37 0.35 0.35 0.36", "r²SCAN, half a hole": "0.00 0.00 0.00 0.00 0.00 0.01 0.02 0.05 0.11 0.20 0.31 0.43 0.65 1.00 1.16 1.18 1.27 1.23 1.12 1.05 1.02 0.93 0.79 0.70 0.67 0.60 0.57 0.58 0.56 0.54 0.54 0.52 0.47 0.43 0.43 0.44 0.43 0.40 0.40 0.40 0.42", "LAK, whole hole": "0.00 0.00 0.00 0.00 0.00 0.00 0.01 0.03 0.10 0.22 0.41 0.64 0.97 1.26 1.20 1.04 1.03 0.97 0.84 0.79 0.73 0.64 0.56 0.47 0.44 0.44 0.42 0.41 0.44 0.43 0.42 0.43 0.40 0.36 0.34 0.35 0.37 0.36 0.34 0.34 0.35"}, "peaks_in_eV_(and_Mb)": {"r²SCAN, whole hole": "534.7 (1.31)", "r²SCAN, half a hole": "536.1 (1.28)", "LAK, whole hole": "534.6 (1.28)"}, "edge_eV": {"r²SCAN, whole hole": 532.62, "r²SCAN, half a hole": 532.72, "LAK, whole hole": 532.6}, "mean_energy_eV": {"r²SCAN, whole hole": 538.68, "r²SCAN, half a hole": 539.08, "LAK, whole hole": 538.66}}, "absorption_with_the_defect": {"cross-section_in_Mb_at_every_0.5_eV_from_528_eV": {"r²SCAN, whole hole": "0.00 0.00 0.00 0.00 0.00 0.00 0.00 0.00 0.00 0.00 0.02 0.05 0.12 0.23 0.39 0.59 0.94 1.39 1.58 1.42 1.41 1.38 1.07 0.80 0.69 0.64 0.67 0.70 0.60 0.50 0.48 0.50 0.48 0.43 0.41 0.37 0.34 0.34 0.36 0.38 0.39", "r²SCAN, half a hole": "0.00 0.00 0.00 0.00 0.00 0.00 0.00 0.00 0.00 0.01 0.03 0.06 0.11 0.17 0.24 0.35 0.51 0.70 0.86 0.98 1.18 1.48 1.58 1.34 1.05 0.92 0.97 0.99 0.85 0.74 0.74 0.72 0.68 0.63 0.56 0.49 0.43 0.42 0.43 0.44 0.42", "LAK, whole hole": "0.00 0.00 0.00 0.00 0.00 0.00 0.00 0.00 0.00 0.00 0.02 0.05 0.13 0.25 0.40 0.61 0.94 1.39 1.56 1.39 1.35 1.32 1.04 0.78 0.68 0.63 0.63 0.67 0.61 0.51 0.46 0.48 0.48 0.44 0.42 0.38 0.34 0.33 0.34 0.36 0.37"}, "peaks_in_eV_(and_Mb)": {"r²SCAN, whole hole": "536.9 (1.58), 538.2 (1.44), 541.4 (0.70)", "r²SCAN, half a hole": "538.9 (1.59), 541.3 (1.00)", "LAK, whole hole": "536.9 (1.57), 541.5 (0.67)"}, "edge_eV": {"r²SCAN, whole hole": 534.55, "r²SCAN, half a hole": 535.06, "LAK, whole hole": 534.51}, "mean_energy_eV": {"r²SCAN, whole hole": 539.82, "r²SCAN, half a hole": 540.68, "LAK, whole hole": 539.81}}, "change_from_the_perfect_film_eV": {"edge": {"r²SCAN, whole hole": 1.93, "r²SCAN, half a hole": 2.33, "LAK, whole hole": 1.92}, "mean energy": {"r²SCAN, whole hole": 1.14, "r²SCAN, half a hole": 1.6, "LAK, whole hole": 1.15}}, "run_times": ["r²SCAN ground state, with core levels and field gradients, in VASP, 2 runs (171 to 172 atoms): 644 to 991 s each on 16 vCPUs (Intel Xeon).", "r²SCAN single point with a core hole, and its absorption at that density, in VASP, 2 runs (171 to 172 atoms): 2,452 to 2,738 s each on 16 vCPUs (AMD EPYC).", "r²SCAN single point with half a core hole, and its absorption at that density, in VASP, 2 runs (171 to 172 atoms): 2,923 to 3,022 s each on 16 vCPUs (AMD EPYC).", "LAK single point with a core hole, and its absorption at that density, in VASP, 2 runs (171 to 172 atoms): 2,551 to 2,772 s each on 16 vCPUs (AMD EPYC, Intel Xeon).", "LAK ground state, with core levels and field gradients, in VASP, 2 runs (171 to 172 atoms): 564 to 830 s each on 16 vCPUs (AMD EPYC)."]}